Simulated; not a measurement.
{"formula": "ScZr2PdCu2Al3", "space_group": "Amm2", "property": "relaxed structure and formation energy", "method": {"name": "r²SCAN", "program": "dft", "known_error": "On alloys and other crystals with few anions or none in our tests, it missed measured formation enthalpies by 0.05 eV per atom and volumes by 1.5% on average. Its competing phases and elements may have used any of our builds. Put on one zero, their energies agreed within 0.13 meV per atom in nine of ten, but about one magnetic run in fifty ended in another state."}, "notes": ["A learned potential took the relaxation's first steps, and DFT finished it. No distortion of lower symmetry was looked for, except any that an order of spins or orbitals brings, so the crystal may be unstable against one.", "The hull is built from a list of measured and predicted phases of these elements, in the same method. Most of those were relaxed by a learned potential and then loosely by DFT, which in a few left the potential's cell as it was.", "In our tests the cohesive energies of 22 transition metals missed by 0.4 eV per atom on average, and a compound carries its elements' errors in proportion.", "The states at the Fermi level are averaged over about 0.1 eV.", "A label such as Al1 counts that element's sites, in the structure's order.", "Our list of phases has no other structure of this formula, so none was compared."], "structure": {"cell": {"a": 4.06, "b": 11.35, "c": 6.61}, "sites": [["Sc", "2a", 0, 0, 0], ["Zr", "4d", 0, 0.211, 0.3672], ["Pd", "2a", 0, 0, 0.5846], ["Cu", "4e", 0.5, 0.166, 0.0781], ["Al", "2b", 0.5, 0, 0.3323], ["Al", "4e", 0.5, 0.1254, 0.7014]], "relaxed_in": "r²SCAN", "before_relaxation": {"source": "a calculated one from the Open Quantum Materials Database", "space_group": "Amm2", "cell": {"a": 4.051, "b": 11.408, "c": 6.636}, "sites": [["Sc", "2a", 0, 0, 0], ["Zr", "4d", 0, 0.2119, 0.3643], ["Pd", "2a", 0, 0, 0.5827], ["Cu", "4e", 0.5, 0.1652, 0.0753], ["Al", "2b", 0.5, 0, 0.3299], ["Al", "4e", 0.5, 0.1259, 0.6984]]}}, "values": {"formation_energy_eV_per_atom": -0.608, "energy_above_hull_meV_per_atom": 9, "cohesive_energy_eV_per_atom": 4.84, "band_gap_eV": 0.0, "states_at_fermi_level_per_eV_per_atom": 0.61, "unenhanced_sommerfeld_coefficient_mJ_per_K2_per_mol_of_atoms": 1.44, "density_g_per_cm3": 5.91, "volume_Å3_per_atom": 16.92, "magnetic_order": "none", "dimensions_of_bonding": 3, "is_polar": true, "nearest_neighbours_Å": {"Cu–Al": 2.5, "Pd–Al": 2.6, "Sc–Pd": 2.75, "Zr–Pd": 2.79}, "neighbours": {"Sc": "1 Pd at 2.75 Å, 4 Cu at 2.82 Å, 6 Al (2 at 2.99 and 4 at 3.17 Å) and 4 Zr (2 at 3.40 and 2 at 3.41 Å)", "Zr": "1 Pd at 2.79 Å, 4 Cu at 2.83 Å, 6 Al (2 at 2.96 and 4 at 3.15 Å), 2 Sc at 3.40 and 3.41 Å and 2 Zr at 3.42 Å", "Pd": "6 Al (4 at 2.60 and 2 at 2.63 Å), 1 Sc at 2.75 Å and 2 Zr at 2.79 Å", "Cu": "3 Al (1 at 2.50, 1 at 2.52 and 1 at 2.53 Å), 2 Sc at 2.82 Å and 4 Zr at 2.83 Å", "Al1": "2 Cu at 2.52 Å, 2 Pd at 2.63 Å, 2 Al at 2.82 Å, 2 Sc at 2.99 Å and 4 Zr at 3.15 Å", "Al2": "2 Cu at 2.50 and 2.53 Å, 2 Pd at 2.60 Å, 2 Al at 2.82 and 2.85 Å, 4 Zr (2 at 2.96 and 2 at 3.15 Å) and 2 Sc at 3.17 Å"}, "shortest_distances_of_other_pairs_Å": {"Cu–Cu": 3.77}, "lowest_mixture_of_other_formulas": [{"formula": "Zr3PdCu2Al3", "space_group": "P-62m", "share_of_atoms": 0.471, "formation_energy_eV_per_atom": -0.611, "structure_is_from": "OQMD"}, {"formula": "ScZr2Cu3Al3", "space_group": "Amm2", "share_of_atoms": 0.294, "formation_energy_eV_per_atom": -0.484, "structure_is_from": "OQMD"}, {"formula": "Sc6Pd5Al7", "space_group": "P6_3/mcm", "share_of_atoms": 0.176, "formation_energy_eV_per_atom": -0.864, "structure_is_by_analogy": true}, {"formula": "ScCu2Al", "space_group": "Fm-3m", "share_of_atoms": 0.039, "formation_energy_eV_per_atom": -0.435, "structure_is_from": "the Materials Project"}, {"formula": "ScPd", "space_group": "Pm-3m", "share_of_atoms": 0.02, "formation_energy_eV_per_atom": -0.908, "structure_is_from": "the Materials Project"}], "energy_above_that_mixture_meV_per_atom": 9}, "notes_on_the_results": {"notes": ["The formation energy is relative to hcp Sc (ferromagnetic in r²SCAN, unlike the real metal; the moments lower that metal by about 40 meV per Sc atom), ω-Zr (lower in r²SCAN than its usual form), fcc Pd (ferromagnetic in r²SCAN, unlike the real metal; the moments lower that metal by about 10 meV per Pd atom), fcc Cu and fcc Al.", "No lower state came from starting with parallel or opposed spins."]}, "run_times": {"relaxation_and_ground_state": ["The learned potential PET-MAD, first guess at the structure, which DFT may not use (9 atoms): 12 s on 4 vCPUs (AMD EPYC).", "r²SCAN single point, 8 runs (9 atoms): from 12 s (224 k-points, light settings) to 27 s (576 k-points) on 4 vCPUs (AMD EPYC), summing to 2.5 min.", "r²SCAN single point, 5 runs (spin-polarised, light settings): from 10 s (9 atoms, 224 k-points) to 29 s (18 atoms, 162 k-points) on 16 vCPUs (AMD EPYC), summing to 99 s.", "r²SCAN relaxation (9 atoms, 240 k-points, 5 steps): 14 s on 16 vCPUs (AMD EPYC).", "r²SCAN single point with band energies (9 atoms, 288 k-points, bands at 247 k-points): 12 s on 16 vCPUs (AMD EPYC).", "Together these used 44 vCPU-minutes."]}}